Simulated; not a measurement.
{"material": "Pnma LaScO₃(100) on Im-3m W(110)", "what": "A dielectric film's permittivity, and the inverse capacitance of its ideal interface, calculated in r²SCAN+rVV10", "check_against_measurements": "The interface capacitance from this method failed its check against measurements, so it is only an ideal, abrupt interface's and shouldn't be taken for a real device's. On six measured capacitors it did worse than guessing, being about 60 m²/F too low for two of amorphous Al₂O₃, for which sapphire stood in, and from 7 too low to 9 too high for the others. The permittivities were far better than guessing, but also missed the bars that were set beforehand: the static one through a few crystals with soft modes, and the electronic one narrowly.", "cell": {"method": "Both lattices are from r²SCAN+rVV10 in VASP, and the electrode is strained to fit the film. This is the pair's smallest fit, whose faces needn't be those that would grow. The learned potential PET-MAD, with D3's dispersion, relaxed 32 placings and chose the endings and how the two lie. r²SCAN+rVV10 in our DFT code then relaxed the stack to 0.01 eV/Å, within any symmetry that it nearly had, and with the electrode's last 3 Å held where that potential left it. The DFT runs have no spin. It wasn't searched for unstable modes, and nothing tests whether the two would react.", "film": {"bulk_lattice_lengths_A": [5.786, 8.083, 5.672], "atoms": 90, "thickness_between_outer_atoms_A": 25.1, "plane_at_the_interface_before_relaxing": "2 O"}, "electrode": {"bulk_lattice_lengths_A": [3.159, 3.159, 3.159], "atoms": 30, "thickness_between_outer_atoms_A": 8.7, "plane_at_the_interface_before_relaxing": "6 W", "strain_in_the_plane": "+4.5% and +3.7%"}, "shortest_distance_across": "2.13 Å, from the electrode's W to the film's O"}, "definitions": "The permittivity is along the film's normal. For a film of thickness t, 1/C per area is t/(ε ε₀) plus this one interface's inverse capacitance, and a capacitor's other interface adds its own. t counts from where the film would begin if all its atoms had the density of its middle, and each Å by which that plane is moved into the film adds 11.29/ε m²/F. A negative value only means that the film acts thinner than t. The added oxide thickness is the same quantity in Å of SiO₂. The electrode's imperfect screening is included. A small part of that, the Fermi level's rise within its bands, was worked out from its levels outside the program. Here t counts from 1.15 Å above the electrode's highest atom. Our DFT code's own output counts t from the input's dielectric_boundary, midway between the two sides, and lacks that small part, so it prints another value.", "with_relaxed_ions": {"method": "r²SCAN+rVV10, on 5×3 k-points with 0.15 eV of Gaussian smearing. A charged sheet over the film draws in 3×10¹² electrons per cm², and the values come from a straight line through the potential's change in the film. The ions relax in its field, at 0 K, with the film free along its normal and in shear but clamped in its plane. Constant forces cancel those that the first relaxation left.", "program": "Our DFT code (PAW, 500 eV)", "known_error": "The permittivity was a median of 4% from measurements at room temperature, on 39 crystals, but four of the five measured above 30 came out 18 to 110% too high. The inverse capacitance failed its check, and in trials on about 40 stacks a thicker film, a tighter relaxation or an electrode's finer k-mesh moved it by up to 0.8 m²/F, but for one that then fell into another structure.", "warnings": ["Some of these results are doubtful; see the notes after them."], "errors_from_the_lines_bend_and_any_leak_alone": {"permittivity": 1.0, "inverse_capacitance_m2_per_F": 0.2}, "static_permittivity": 28.0, "inverse_interface_capacitance_m2_per_F": -0.4, "added_oxide_thickness_A": -0.1, "notes_on_the_results": {"warnings": ["The gate stack's results may be inaccurate because the permittivity varies by 3.6% near the middle of the film. Use a thicker film of one material."]}}, "with_frozen_ions": {"method": "r²SCAN+rVV10, on 5×3 k-points with 0.15 eV of Gaussian smearing. A charged sheet over the film draws in 3×10¹² electrons per cm², and the values come from a straight line through the potential's change in the film. The ions are frozen.", "program": "Our DFT code (PAW, 500 eV)", "known_error": "The permittivity was 5% too high on average, against 36 measured crystals. This inverse capacitance wasn't compared with measurements. A k-mesh twice as fine moved it by up to 0.3 m²/F on ten electrodes. VASP repeated it within 0.5 on five of the six stacks that had a value in both codes.", "warnings": ["Some of these results are doubtful; see the notes after them."], "errors_from_the_lines_bend_and_any_leak_alone": {"permittivity": 0.008, "inverse_capacitance_m2_per_F": 0.06}, "electronic_permittivity": 4.65, "inverse_interface_capacitance_m2_per_F": -2.1, "added_oxide_thickness_A": -0.7, "notes_on_the_results": {"warnings": ["The gate stack's results may be far off because 0.3% of the carriers leaked into the film. Try fewer carriers or a smaller smearing width. If the film atoms closest to the channel are conducting, move dielectric_boundary past them."]}}, "bulk_crystal": {"method": "The dielectric response of the film's bulk crystal in r²SCAN+rVV10, along the film's normal, at 0 K and in a fixed cell", "program": "our DFT code", "known_error": "Against measurements, the electronic value was 5% too high on average (41 crystals). The static one was a median of 5% off (43), but up to 60% too high where a mode is soft, and over three times too high in rutile.", "pressure_at_this_lattice_GPa": -0.8, "static_permittivity": 28.2, "electronic_permittivity": 4.65}, "structure": {"about": "As relaxed above. The first 90 atoms are the film's.", "cell_in_the_plane_A": [[5.672, 0.0], [0.0, 8.083]], "symbols": "O O La O Sc Sc O La O O O O La O Sc Sc O La O O O O La O Sc Sc O La O O O O La O Sc Sc O La O O O O La O Sc Sc O La O O O O La O Sc Sc O La O O O O La O Sc Sc O La O O O O La O Sc Sc O La O O O O La O Sc Sc O La O O W W W W W W W W W W W W W W W W W W W W W W W W W W W W W W", "positions_A": "3.71 3.96 41.25; 3.71 0.15 41.25; 2.93 6.10 40.52; 0.48 2.06 40.62; 5.49 0.13 40.33; 5.49 3.98 40.33; 5.28 6.10 40.26; 2.79 2.06 40.21; 1.61 4.46 39.22; 1.61 7.74 39.22; 4.54 3.68 38.61; 4.54 0.43 38.61; 0.08 6.10 37.78; 2.27 2.06 37.67; 2.80 0.05 37.52; 2.80 4.07 37.52; 3.35 6.10 37.44; 5.61 2.06 37.20; 1.15 4.50 36.31; 1.15 7.70 36.31; 3.97 3.68 35.78; 3.97 0.44 35.78; 2.76 6.10 34.88; 0.53 2.06 34.78; -0.02 0.03 34.60; -0.02 4.09 34.60; 5.09 6.10 34.43; 2.88 2.06 34.36; 1.66 4.51 33.43; 1.66 7.69 33.43; 4.50 3.66 32.90; 4.50 0.46 32.90; 0.05 6.10 31.97; 2.27 2.06 31.91; 2.82 0.04 31.73; 2.82 4.08 31.73; 3.37 6.10 31.54; 5.60 2.06 31.47; 1.15 4.50 30.55; 1.15 7.71 30.55; 3.98 3.66 30.02; 3.98 0.46 30.02; 2.76 6.10 29.09; 0.54 2.06 29.02; -0.02 0.04 28.84; -0.01 4.08 28.84; 5.11 6.10 28.66; 2.88 2.06 28.59; 1.66 4.50 27.66; 1.66 7.70 27.66; 4.50 3.66 27.13; 4.50 0.46 27.13; 0.04 6.10 26.20; 2.27 2.06 26.14; 2.82 0.04 25.95; 2.82 4.08 25.96; 3.37 6.10 25.76; 5.60 2.06 25.71; 1.15 4.50 24.78; 1.15 7.71 24.78; 3.98 3.65 24.26; 3.98 0.47 24.25; 2.77 6.11 23.29; 0.54 2.06 23.23; -0.02 0.04 23.08; -0.02 4.09 23.09; 5.11 6.11 22.92; 2.89 2.07 22.81; 1.64 4.48 21.89; 1.65 7.73 21.88; 4.48 3.68 21.40; 4.48 0.46 21.39; 0.06 6.08 20.43; 2.35 2.06 20.27; 2.83 8.09 20.19; 2.83 4.13 20.18; 3.38 6.11 20.13; 5.63 2.09 20.04; 1.17 4.52 18.99; 1.16 7.64 18.98; 3.98 3.87 18.46; 3.95 0.27 18.43; 2.80 6.13 17.53; 0.39 2.06 17.77; 5.65 8.09 17.31; 5.66 4.06 17.24; 5.25 6.07 16.90; 2.72 2.12 17.35; 1.80 4.33 16.17; 1.80 0.08 16.15; 3.28 0.39 6.00; 2.33 1.74 8.07; 3.28 0.39 10.26; 2.33 1.72 12.41; 3.31 0.46 14.57; 4.22 3.08 6.00; 3.28 4.44 8.07; 4.23 3.08 10.24; 3.29 4.43 12.41; 4.31 3.02 14.47; 5.17 5.78 6.00; 4.22 7.13 8.07; 5.16 5.79 10.26; 4.22 7.14 12.45; 5.01 5.80 14.71; 0.44 0.39 6.00; 5.17 1.74 8.07; 0.44 0.38 10.25; 5.16 1.74 12.38; 0.44 0.44 14.52; 1.39 3.08 6.00; 0.44 4.44 8.07; 1.39 3.10 10.25; 0.43 4.46 12.43; 1.32 3.12 14.49; 2.33 5.78 6.00; 1.39 7.13 8.07; 2.33 5.78 10.26; 1.37 7.12 12.46; 2.44 5.66 14.47"}, "run_times": ["structure search with the learned potential PET-MAD and D3 (120 atoms): 161 s on 16 vCPUs (AMD EPYC).", "r²SCAN+rVV10 relaxation of the stack in our DFT code (120 atoms): 1,468 s on 16 vCPUs (AMD EPYC).", "r²SCAN+rVV10 gating of the stack with frozen ions in our DFT code (120 atoms): 572 s on 32 vCPUs (AMD EPYC).", "r²SCAN+rVV10 gating of the stack with relaxed ions in our DFT code (120 atoms): 2,438 s on 60 vCPUs (AMD EPYC).", "r²SCAN+rVV10 dielectric response of the bulk crystal in our DFT code (20 atoms): 153 s on 16 vCPUs (AMD EPYC)."]}